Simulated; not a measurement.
{"formula": "C40H20F10O6", "space_group": "P-1", "property": "relaxed structure and formation energy", "method": {"name": "r²SCAN+rVV10", "program": "dft", "known_error": "On molecular and organic crystals with hydrogen in our tests, none with a Hubbard U, it put 14 formation energies 0.1 eV per atom below their measured enthalpies, and made volumes 5% too small, on average. Its competing phases and elements may have used any of our builds. Put on one zero, their energies agreed within 0.13 meV per atom in nine of ten, but about one magnetic run in fifty ended in another state."}, "notes": ["The hull is built from a list of measured and predicted phases of these elements, in the same method. Most of those were relaxed by a learned potential and then loosely by DFT, which in a few left the potential's cell as it was.", "The formation energy leaves out zero-point energy, which matters with so much hydrogen.", "The cohesive energy is relative to free atoms, and not to free molecules.", "An organic compound can lie far above the hull and still keep, since its bonds change only over high barriers.", "The groups are judged by their atoms' distances, and leave out bonds to metals.", "A label such as C1 counts that element's sites, in the structure's order.", "The formation energy is relative to graphite, H₂ molecules, O₂ molecules and F₂ molecules.", "Our list of phases has no other structure of this formula, so none was compared.", "In a crystal of molecules, the gap in r²SCAN+rVV10 was typically 35 to 45% narrower than by G₀W₀ in our tests."], "values": {"formation_energy_eV_per_atom": -0.321, "energy_above_hull_meV_per_atom": 379, "cohesive_energy_eV_per_atom": 5.33, "band_gap_eV": 2.03, "gap_is_direct": false, "least_direct_gap_eV": 2.07, "density_g_per_cm3": 1.7, "volume_Å3_per_atom": 10.12, "magnetic_order": "none", "covalent_groups_of_non_metals_per_formula_unit": {"C40H20F10O6": 1}, "dimensions_of_bonding": 0, "is_polar": false, "nearest_neighbours_Å": {"C–H": 1.08, "C–C": 1.21, "C–O": 1.21, "C–F": 1.33}, "neighbours": {"C1, C3, C7 and C17": "3 C at 1.39 to 1.49 Å", "C2 and C4": "2 C (1 at 1.21 and 1 at 1.41 Å) (171 to 177° apart)", "C5, C6, C8, C9 and C11": "1 H at 1.08 to 1.09 Å and 2 C at 1.38 to 1.41 Å (C–C–C 120 to 123°)", "C10": "1 O at 1.35 Å and 2 C at 1.40 Å", "C12": "3 H at 1.09 Å and 1 O at 1.42 Å", "C13": "2 O at 1.21 and 1.34 Å (124° apart) and 1 C at 1.49 Å", "C14, C15, C16, C19 and C20": "1 F at 1.33 to 1.34 Å and 2 C at 1.38 to 1.39 Å", "C18": "2 H at 1.09 Å (109° apart), 1 O at 1.45 Å and 1 C at 1.49 Å (O–C–C 107°)", "H1, H2, H3, H4, H5, H6, H7, H8, H9 and H10": "1 C at 1.08 to 1.09 Å", "O1 and O2": "2 C at 1.34 to 1.45 Å (117° apart)", "O3": "1 C at 1.21 Å", "F1, F2, F3, F4 and F5": "1 C at 1.33 to 1.34 Å"}, "lowest_mixture_of_other_formulas": [{"formula": "C", "share_of_atoms": 0.52}, {"formula": "(H3O)(HF)F", "space_group": "P2_1/c", "share_of_atoms": 0.461, "formation_energy_eV_per_atom": -1.46, "structure_is_from": "the Materials Project"}, {"formula": "CO2", "space_group": "Pa-3", "share_of_atoms": 0.02, "formation_energy_eV_per_atom": -1.384, "structure_is_from": "the Materials Project"}], "energy_above_that_mixture_meV_per_atom": 379}, "structure": {"cell": {"a": 6.726, "b": 7.105, "c": 17.091, "alpha": 91.18, "beta": 89.5, "gamma": 109.56}, "sites": [["C", "2i", 0.0436, 0.1406, 0.0637], ["C", "2i", 0.0916, 0.2683, 0.1303], ["C", "2i", 0.1119, 0.8651, 0.9926], ["C", "2i", 0.1317, 0.3706, 0.1897], ["C", "2i", 0.1617, 0.459, 0.3309], ["C", "2i", 0.1519, 0.0042, 0.0538], ["C", "2i", 0.165, 0.511, 0.2522], ["C", "2i", 0.1839, 0.6009, 0.3904], ["C", "2i", 0.197, 0.7119, 0.2345], ["C", "2i", 0.2094, 0.7985, 0.3716], ["C", "2i", 0.2189, 0.8532, 0.2931], ["C", "2i", 0.2161, 0.8967, 0.5053], ["C", "2i", 0.2496, 0.7392, 0.9902], ["C", "2i", 0.2872, 0.2452, 0.7145], ["C", "2i", 0.3009, 0.278, 0.7949], ["C", "2i", 0.3174, 0.4052, 0.6657], ["C", "2i", 0.3436, 0.4669, 0.8283], ["C", "2i", 0.3509, 0.5027, 0.9147], ["C", "2i", 0.3637, 0.5965, 0.6972], ["C", "2i", 0.3778, 0.6251, 0.7775], ["H", "2i", 0.0646, 0.7845, 0.5201], ["H", "2i", 0.1388, 0.3053, 0.3457], ["H", "2i", 0.1802, 0.5568, 0.4508], ["H", "2i", 0.2045, 0.753, 0.1736], ["H", "2i", 0.2405, 1.007, 0.2794], ["H", "2i", 0.2338, 1.0341, 0.5379], ["H", "2i", 0.2749, 0.0084, 0.0948], ["H", "2i", 0.3442, 0.8418, 0.5201], ["H", "2i", 0.3114, 0.3632, 0.946], ["H", "2i", 0.5064, 0.6, 0.9336], ["O", "2i", 0.1981, 0.6002, 0.933], ["O", "2i", 0.2236, 0.9459, 0.4248], ["O", "2i", 0.3957, 0.7632, 0.0348], ["F", "2i", 0.2395, 0.0608, 0.6846], ["F", "2i", 0.2688, 0.1202, 0.84], ["F", "2i", 0.3034, 0.377, 0.5882], ["F", "2i", 0.3955, 0.7501, 0.6497], ["F", "2i", 0.4264, 0.8111, 0.8065]], "relaxed_in": "r²SCAN+rVV10", "before_relaxation": {"source": "a measured one from the Crystallography Open Database", "space_group": "P-1", "cell": {"a": 6.961, "b": 7.131, "c": 17.391, "alpha": 91.67, "beta": 90.03, "gamma": 106.62}, "sites": [["C", "2i", 0.0392, 0.1378, 0.0631], ["C", "2i", 0.085, 0.2669, 0.1293], ["C", "2i", 0.1144, 0.868, 0.991], ["C", "2i", 0.1225, 0.3693, 0.1866], ["C", "2i", 0.1444, 0.4466, 0.3264], ["C", "2i", 0.1506, 0.0042, 0.0518], ["C", "2i", 0.1554, 0.5056, 0.2508], ["C", "2i", 0.1706, 0.5848, 0.3873], ["C", "2i", 0.1948, 0.7057, 0.2369], ["C", "2i", 0.2062, 0.7808, 0.3719], ["C", "2i", 0.2197, 0.8421, 0.2968], ["C", "2i", 0.2222, 0.8736, 0.5048], ["C", "2i", 0.253, 0.7414, 0.9868], ["C", "2i", 0.2865, 0.2445, 0.7156], ["C", "2i", 0.2978, 0.2802, 0.7944], ["C", "2i", 0.3267, 0.3986, 0.6673], ["C", "2i", 0.3493, 0.468, 0.8262], ["C", "2i", 0.3589, 0.5081, 0.9115], ["C", "2i", 0.3802, 0.5883, 0.6971], ["C", "2i", 0.3914, 0.62, 0.7756], ["H", "2i", 0.0881, 0.7891, 0.5163], ["H", "2i", 0.119, 0.3118, 0.3369], ["H", "2i", 0.1638, 0.5439, 0.439], ["H", "2i", 0.2045, 0.7481, 0.1854], ["H", "2i", 0.2459, 0.9771, 0.2865], ["H", "2i", 0.2524, 0.9916, 0.5382], ["H", "2i", 0.2553, 0.0068, 0.0873], ["H", "2i", 0.3215, 0.8028, 0.5138], ["H", "2i", 0.3258, 0.3839, 0.9393], ["H", "2i", 0.495, 0.5881, 0.9274], ["O", "2i", 0.2131, 0.6137, 0.9282], ["O", "2i", 0.229, 0.9273, 0.4268], ["O", "2i", 0.3866, 0.7552, 0.0321], ["F", "2i", 0.2338, 0.0606, 0.6869], ["F", "2i", 0.2569, 0.1262, 0.84], ["F", "2i", 0.3156, 0.367, 0.5907], ["F", "2i", 0.4229, 0.7385, 0.6497], ["F", "2i", 0.4477, 0.8053, 0.8035]]}}, "measured": ["Measured at 190 K: a = 6.961 Å, b = 7.131 Å, c = 17.391 Å, α = 91.67°, β = 90.03° and γ = 106.62° (Pawle et al., Chem. Sci., 2014; COD 1517242). The relaxed volume is 6.9% smaller. In the measured cell, the relaxed fractional coordinates put every atom but H within 0.23 Å of its measured place, and every H within 0.37 Å. A measured place of H is often rough, above all where it was found with X-rays, which hardly see H and put it too near the atom that it is bonded to."], "notes_on_the_results": {"notes": ["DFT reaches this structure both by itself and after a learned potential has taken the relaxation's first steps. No distortion of lower symmetry was looked for, except any that an order of spins or orbitals brings, so the crystal may be unstable against one.", "Its volume ends 7% smaller than in the measured structure from which it began. The calculation leaves out thermal and zero-point expansion.", "The strongest bonds, judged by their lengths, form separate C₄₀H₂₀O₆F₁₀ groups, and the shortest contact between those is H–H at 2.20 Å. Between atoms other than H it is F–F at 2.79 Å.", "No moments survive from a start with parallel spins.", "The band gap is indirect, from the zone-boundary point k = (0.5, −0.5, 0.5) to Γ. The least direct gap lies at Γ. Here k is in the reciprocal axes of the conventional cell."]}, "run_times": {"relaxation_and_ground_state": ["The learned potential PET-MAD, first guess at the structure, which DFT may not use (76 atoms): 47 s on 4 vCPUs (AMD EPYC).", "r²SCAN+rVV10 single point, 2 runs (76 atoms, 12 k-points, spin-polarised): 20 to 21 s each on 16 vCPUs (Intel Xeon).", "r²SCAN+rVV10 relaxation, 4 runs (76 atoms): from 8 s (16 k-points, 2 steps) to 37 s (12 k-points, 15 steps) on 16 vCPUs, summing to 1.8 min.", "r²SCAN+rVV10 single point with band energies, 2 runs (76 atoms, 16 k-points): 15 s (bands at 14 k-points) and 27 s (bands at 55 k-points) on 16 vCPUs (Intel Xeon).", "Together these used 53 vCPU-minutes."]}}